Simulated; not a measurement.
{"formula": "SrPtGe2", "space_group": "Cmcm", "property": "optical response and colour of a metal", "method": {"name": "r²SCAN", "program": "dft", "known_error": "In our tests on 21 metals, its reflectance near 633 nm missed the measured one by 4 percentage points in the median, but by 19 to 28 in copper, TiN and AuAl₂, and in an earlier test by 38 in VN."}, "notes": ["The spectrum is that of independent particles, without local fields or spin–orbit coupling. The free electrons' damping isn't calculated, but taken as 0.1 eV. The transitions between bands are smeared by 0.1 eV, and their lifetimes, which would smooth peaks and dips, are left out.", "A reflectance is a flat surface's at normal incidence, and the colour is that of its mirror reflection in daylight. They and ε are means over polarisations. The film is free-standing and has that mean ε, and the sunlight is AM1.5G. The sphere is far smaller than the wavelength, and a value for a range is a mean over photon energy.", "The lowest plasmon is taken as the first energy at which ε₁ rises through zero with an ε₂ under 2, or under 5 if that zero is sharp. The strongest peak of energy loss can lie far higher. Over 8 eV ε₁ often grazes zero, so the plasmon can be many eV wide, and another zero could have counted. Its energy hasn't been tested against measurement."], "caution": "The crystal's structure or ground state is in some doubt; see the notes after the results.", "values": {"unscreened_plasma_energy_of_free_electrons_eV": 4.62, "least_unscreened_plasma_energy_over_polarisations_eV": 2.69, "polarisation_of_plasmon_and_onset": "along c", "lowest_plasmon_eV": 13.17, "interband_onset_eV": null, "reflectance_percent": {"450 nm": 43, "550 nm": 42, "633 nm": 46, "650 nm": 47}, "permittivity_at_633_nm": {"ε1": -0.92, "ε2": 12}, "interband_ε2": {"0.5 eV": 52, "0.75 eV": 27, "1 eV": 22, "1.25 eV": 17, "1.5 eV": 14, "2 eV": 12, "3 eV": 10, "5 eV": 6.4}, "plasmonic_quality_−ε1/ε2_at_633_nm": 0.08, "colour_CIELAB": {"L*": 72, "a*": 3, "b*": 1, "C*": 3}, "sunlight_absorbed_by_an_opaque_piece_percent": 44, "daylight_through_a_10_nm_film_percent": 37, "width_of_hyperbolic_range_eV": 0.0, "absorption_of_a_small_sphere_in_water_um2_per_um3": {"400 to 700 nm": 21, "700 to 1350 nm": 8.5}, "mean_interband_ε2_from_800_to_2500_nm": 24}, "structure": {"cell": {"a": 4.542, "b": 17.693, "c": 4.325}, "sites": [["Sr", "4c", 0, 0.1074, 0.25], ["Pt", "4c", 0, 0.32, 0.25], ["Ge", "4c", 0, 0.4601, 0.25], ["Ge", "4c", 0, 0.7515, 0.25]], "relaxed_in": "r²SCAN", "starting_structure": "a calculated one from the Alexandria database"}, "ground_state": {"method": "r²SCAN", "program": "dft", "energy_above_hull_meV_per_atom": 0, "magnetic_order": "none"}, "notes_on_the_results": {"notes": ["The free electrons' plasma energy is 4.62 eV (4.8 along a, 2.7 along b and 5.8 along c). The plasmon is given for light polarised along c, where the crystal conducts best. That polarisation's ε₁ first rises through zero at 2.12 eV, but with an ε₂ of 9.6 that is too damped to count as a plasmon. The lowest zero that is sharp, or has little loss, is the plasmon at 13.17 eV.", "For light polarised along c, the ε₂ of the transitions between bands is already over 1 at 0.3 eV, the lowest energy that is looked at, so no onset is given. A clear window, in which it stays under 1 just above the plasmon, is looked for only where the plasmon lies under 5 eV.", "At 633 nm, by axis, ε is 0.11 + 9.3i along a, −1.4 + 16i along b and −1.4 + 11i along c. Depending on the polarisation, it reflects 41% along a, 52% along b and 47% along c, a contrast of 11 points.", "The absorption of a small sphere of it in water has no strong, clear peak between 0.5 and 5 eV, but rises to 66 μm² per μm³ by 5 eV. The sphere's plasmon needs ε₁ near −3.5 and a small ε₂.", "From 2.74 eV to 7.21 eV, ε₁ is negative for one polarisation and positive for another, and that is the widest of several such stretches. But to count as hyperbolic it has to be larger in size than ε₂ in both, and no such range is 0.05 eV wide. Within that stretch it comes nearest at 3.18 eV, where ε is 2.8 + 7.0i along a, 0.26 + 11i along b and −4.0 + 10i along c.", "The remaining notes are on the crystal's structure and ground state.", "Learned potentials relaxed some other structures of this formula and put them higher, and DFT didn't calculate them, so one may still be lower."]}, "run_times": {"this_property": ["r²SCAN single point with independent-particle optics (8 atoms, 360 k-points, 70 empty bands): 39 min on 4 vCPUs (AMD EPYC)."]}}